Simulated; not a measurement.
{"formula": "Cu5AgAu4", "space_group": "P4/mmm", "property": "plasma frequency and Fermi velocity", "method": {"name": "r²SCAN", "program": "The DFT code and BoltzTraP2 26.3.1", "known_error": "In our tests on 28 metals, its plasma frequencies missed the measured ones by 13% in the median and were mostly too high, most of all in the magnets Fe and FeSn, at 1.7 and 2.6 times the measured."}, "notes": ["BoltzTraP2 interpolated the bands from 2304 irreducible k-points. The sums over the Fermi surface are at 300 K, without spin–orbit coupling. The plasma frequency is Drude's, unscreened. All electrons are taken to have one mean free path λ, which isn't calculated. Correlations that make electrons heavier are left out."], "values": {"plasma_frequency_eV": 8.14, "rms_fermi_velocity_1e5_m_per_s": 11.5, "resistivity_times_mean_free_path_1e-16_ohm_m2": 8.71, "lowest_plasma_frequency_eV": 7.98, "highest_plasma_frequency_eV": 8.22, "resistivity_times_mean_free_path_along_best_axis_1e-16_ohm_m2": 8.24, "resistivity_times_mean_free_path_along_worst_axis_1e-16_ohm_m2": 9.85}, "structure": {"cell": {"a": 2.853, "c": 17.821}, "sites": [["Cu", "1a", 0, 0, 0], ["Cu", "2g", 0, 0, 0.2002], ["Cu", "2g", 0, 0, 0.3998], ["Ag", "1d", 0.5, 0.5, 0.5], ["Au", "2h", 0.5, 0.5, 0.1001], ["Au", "2h", 0.5, 0.5, 0.3005]], "relaxed_in": "r²SCAN", "starting_structure": "a calculated one from the Alexandria database"}, "ground_state": {"method": "r²SCAN", "program": "dft", "energy_above_hull_meV_per_atom": 35, "magnetic_order": "none"}, "notes_on_the_results": {"notes": ["The plasma frequency is 8.22 eV in the ab plane and 7.98 along c, with a root mean square of 8.14. On their own k-mesh, these sums have 0.28 states per eV and atom at the Fermi level.", "The resistivity times λ is 8.24 × 10⁻¹⁶ Ω m² in the ab plane and 9.85 along c, with a harmonic mean of 8.71."]}, "run_times": {"this_property": ["r²SCAN single point with band energies (10 atoms, 392 k-points, bands at 70 k-points): 14 s on 4 vCPUs (AMD EPYC).", "r²SCAN single point with band energies, 11 runs (10 atoms, 392 k-points): from 9 s (bands at 162 k-points) to 38 s (bands at 768 k-points) on 16 vCPUs, summing to 4.2 min.", "BoltzTraP2, band interpolation and Boltzmann transport, 5 runs (10 atoms, 10 bands): from 17 s (70 irreducible k-points) to 59 s (2,304 irreducible k-points) on 4 vCPUs (AMD EPYC), summing to 2.3 min.", "Together these used 77 vCPU-minutes."]}}